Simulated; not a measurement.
{"material": "amorphous Pb₄₆W₄₀Te₁₄ oxide", "nominal_atomic_percent": {"O": 65.99, "Pb": 15.65, "Te": 4.76, "W": 13.61}, "how_its_cells_were_made": "The learned potential PET-MAD-S 1.6 cooled 6 melts of about 102 atoms (starting temperature 3900 to 4300 K) at 85 to 94 K/ps, with its pressure corrected to DFT's, to 45% of their starting temperature, and then to 300 K in a few ps. VASP, in r²SCAN+rVV10 without spin, then relaxed each glass's atoms and volume at 0 K. Springs kept the hot anions from pairing. So fast a quench leaves more disorder than a real glass has, and the composition may really crystallise or unmix.", "cell": "Number 1 of 5. One cell's values scatter about the glass's.", "atoms_in_the_cell": {"O": 68, "Pb": 16, "Te": 5, "W": 14}, "structure": {"method": "A learned potential's quench, last relaxed in r²SCAN+rVV10 by our DFT code.", "cubic_cell_side_angstrom": 11.807, "positions_angstrom": {"O": [[10.75, 9.57, 5.39], [0.5, 6.62, 5.67], [3.59, 5.95, 9.25], [8.68, 1.1, 0.78], [9.5, 2.69, 2.87], [6.65, 9.33, 8.31], [2.29, 2.17, 5.16], [7.55, 10.59, 3.02], [11.5, 2.82, 6.76], [7.12, 1.13, 5.96], [1.52, 10.41, 3.76], [11.37, 1.16, 8.87], [5.73, 4.25, 6.71], [0.99, 2.71, 10.51], [10.97, 9.21, 10.22], [3.57, 3.8, 10.83], [10.51, 3.14, 0.26], [4.98, 10.12, 1.93], [9.51, 7.89, 0.47], [9.41, 8.67, 8.18], [8.75, 4.92, 1.31], [2.06, 10.14, 1.13], [10.52, 6.42, 10.2], [5.57, 8.74, 4.26], [7.08, 3.11, 1.47], [8.12, 3.21, 10.71], [7.71, 9.39, 5.81], [2.29, 7.86, 3.01], [4.43, 10.3, 6.59], [8.54, 2.4, 8.02], [9.14, 7.17, 5.66], [3.56, 8.82, 8.84], [10.83, 3.95, 9.25], [6.05, 4.68, 9.57], [5.12, 11.77, 4.22], [2.48, 5.17, 1.14], [7.04, 6.84, 7.24], [8.37, 9.9, 10.78], [0.21, 0.15, 5.73], [1.71, 9.54, 6.8], [11.31, 0.61, 0.43], [7.28, 6.84, 2.74], [1.3, 4.47, 3.96], [3.81, 5.36, 3.56], [5.58, 2.33, 9.03], [11.3, 9.37, 2.76], [0.85, 3.05, 1.85], [10.6, 6.61, 3.46], [2.04, 2.14, 8.03], [10.57, 5.97, 7.48], [6.72, 0.89, 10.61], [3.52, 2.78, 2.6], [6.72, 4.43, 3.76], [8.03, 7.26, 9.91], [5.16, 10.36, 10.66], [0.8, 7.46, 8.62], [5.65, 5.37, 1.12], [9.05, 11.62, 7.49], [4.38, 1.55, 6.8], [1.15, 4.67, 8.19], [3.6, 7.08, 11.63], [3.71, 7.39, 6.28], [10.27, 4.45, 5.13], [1.2, 5.7, 10.62], [10.61, 0.01, 3.4], [4.72, 0.76, 0.53], [2.04, 1.2, 0.49], [0.65, 7.91, 0.77]], "Pb": [[2.25, 5.36, 6.04], [8.92, 8.43, 3.67], [4.39, 7.34, 2.06], [1.4, 8.85, 10.55], [9.16, 1.0, 9.87], [5.48, 2.37, 4.79], [8.46, 5.03, 8.85], [5.97, 11.76, 7.74], [5.5, 8.13, 10.04], [5.85, 6.28, 5.3], [11.1, 10.21, 7.72], [11.64, 2.62, 4.32], [9.74, 10.94, 1.38], [10.93, 5.99, 0.82], [3.18, 1.48, 10.43], [3.16, 0.36, 2.28]], "Te": [[2.58, 1.01, 6.54], [6.27, 2.91, 10.85], [4.78, 3.98, 8.29], [6.1, 11.36, 0.09], [8.91, 1.4, 6.49]], "W": [[0.18, 2.78, 8.44], [1.19, 8.97, 2.15], [11.66, 10.79, 4.43], [11.71, 5.95, 8.85], [3.34, 8.98, 7.07], [2.96, 5.53, 10.86], [7.83, 8.46, 7.29], [9.31, 8.41, 10.57], [2.63, 4.3, 2.71], [0.42, 2.14, 0.35], [10.62, 6.17, 5.21], [8.91, 2.82, 1.25], [7.08, 5.15, 2.16], [5.86, 10.31, 3.49]]}}, "density": {"method": "The volume that VASP's r²SCAN+rVV10 gave after the learned potential's quench.", "known_error": "It was 4% from the measured density (root mean square) in 45 oxide glasses and dense films.", "g_per_cm3": 7.68}, "thermal_conductivity": {"method": "Calculated by the harmonic theory of Allen and Feldman, in r²SCAN+rVV10 without spin, by our plane-wave PAW DFT code. That relaxed the cell's atoms again at its volume, to 0.003 eV/Å, and found its force constants by perturbation theory, at 500 eV and Γ. They were interpolated to 4×4×4 wavevectors, with the long-ranged forces of the Born charges. A mode's diffusivity sums its couplings to the others by the heat flux, and we gave that sum's delta function a Gaussian's standard deviation of 0.82 meV, which is four spacings of the lower half of the modes. The modes have Bose–Einstein statistics, and the structure is frozen at every temperature. Anharmonicity, the long free paths of sound waves, any electrons' heat and a film's interfaces are left out.", "known_error": "It usually reads low, and it failed its check on films. For about 55 bulk oxide glasses at room temperature, it gave a median 0.8 of the measured value, and 0.65 to 1.1 for eight in ten. About a quarter of those were measured as diffusivities, which we multiplied by our own heat capacities. For 19 oxide and nitride films the median was 0.8 too, but that range was 0.5 to 1.6, and it predicted the changes between one laboratory's films no better than assuming none. In–Zn and In–Ga–Zn oxides read 0.45 to 0.75, and no oxide of Hf or Zr could be checked. Other temperatures are nearly unchecked, and the cold values can be much lower still, as Si₃N₄'s was at 100 K.", "at_300_k_w_per_m_k": 0.415, "along_x_y_and_z_at_300_k_w_per_m_k": [0.431, 0.395, 0.42], "by_temperature_w_per_m_k": {"100 K": 0.265, "150 K": 0.322, "200 K": 0.362, "250 K": 0.392, "300 K": 0.415, "400 K": 0.446, "500 K": 0.465, "600 K": 0.476}}, "dielectric_response": {"method": "Perturbation theory in r²SCAN+rVV10 by our DFT code, on a shifted 2×2×2 mesh, with the ions' part from the harmonic modes at Γ. One soft mode can dominate that part in a cell.", "known_error": "These weren't themselves checked against measurements. In 356 oxide cells both constants were a median 2% above those of a method in VASP, whose static constant erred by about 25% against measured oxides. That one was 1.6 to 1.8 times too high for five of nine films with much La or Zr, and only 0.4 to 0.6 of the four highest measured constants, those of Nb₂O₅, SrTa₂O₆, LaLuO₃ and a bismuth borate.", "electronic_dielectric_constant": 4.46, "static_dielectric_constant": 24.1, "mean_born_charges_e": {"O": -2.17, "Pb": 3.49, "Te": 3.8, "W": 5.22}}, "notes_on_the_results": {"remarks": ["One melt gave no relaxation. The relaxation stalled."]}, "run_times": ["r²SCAN+rVV10 relaxation, perturbation theory with a field and Allen–Feldman sums in our DFT code (103 atoms): 863 s on 16 vCPUs (AMD EPYC)."]}